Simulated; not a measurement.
{"formula": "Ac2CoPuO8", "space_group": "P-1", "property": "band gap", "method": {"name": "HSE06, without phonons or spin–orbit coupling", "program": "dft", "known_error": "We have no test on such magnets, and in our tests on four magnetic dioxides of actinides HSE06 missed the measured gap by 0.3 eV on average."}, "notes": ["The least direct gap is taken within one spin.", "HSE06's band edges were sought on its k-mesh, at points where the ground state's bands lie at or near their edges, and where its own levels pointed to a narrower gap. So a place that symmetry doesn't fix is usually taken from those bands, and is only rough.", "Spin–orbit coupling, which is left out, splits a partly filled f shell, and may change this gap markedly.", "Coordinates of k are in the reciprocal axes of the conventional cell.", "The remaining notes are on the crystal's structure and ground state.", "A partly filled 5f shell has several states in r²SCAN, and a calculation can end in one that is up to 0.1 eV per atom above the lowest, with another gap and another ranking of the magnetic orders.", "r²SCAN puts the filled 5f levels of plutonium too high and the empty ones too low, so the real gap may be much wider than r²SCAN's, as it was by 1.5 to 2 eV in our tests of three dioxides.", "r²SCAN+U can choose the wrong magnetic order, or give one to a crystal that really has none."], "caution": "The crystal's structure or ground state is in some doubt; see the notes after the results.", "structure": {"cell": {"a": 4.614, "b": 5.312, "c": 7.719, "alpha": 78.79, "beta": 83.9, "gamma": 79.74}, "sites": [["Co", "1a", 0, 0, 0], ["Ac", "2i", 0.4434, 0.4172, 0.7717], ["Pu", "1b", 0, 0, 0.5], ["O", "2i", 0.0113, 0.1611, 0.7587], ["O", "2i", 0.1112, 0.2856, 0.3438], ["O", "2i", 0.3108, 0.7574, 0.9543], ["O", "2i", 0.3849, 0.7864, 0.4987]], "relaxed_in": "r²SCAN+U (U = 2.3 eV on Co)", "starting_structure": "a calculated one from the Alexandria database"}, "values": {"band_gap_eV": 2.05, "gap_type": "between opposite spins", "valence_top_at": "zone-boundary point k = (0.5, 0, 0)", "conduction_bottom_at": "zone-boundary point k = (0.5, 0.5, 0.5)", "least_direct_gap_eV": 2.49, "least_direct_gap_at": "near k = (0.4, 0.5, 0.33)", "band_gap_with_spin_orbit_eV": null, "sizes_of_the_largest_moments_within_atomic_spheres_μB": {"Co": 1.72, "Pu": 1.12}}, "ground_state": {"method": "r²SCAN+U", "program": "dft", "energy_above_hull_meV_per_atom": 96, "band_gap_eV": 0.85, "band_gap_with_spin_orbit_eV": 0.77, "magnetic_order": "ferromagnetic", "kind_of_order_is_decided_in_this_method": false}, "notes_on_the_results": {"notes": ["The valence top is in the minority spin, and the conduction bottom in the other.", "HSE06 with spin–orbit coupling isn't set up here for magnets. The change that the coupling makes in r²SCAN+U would leave a gap of 1.97 eV, but what it does to this partly filled shell there needn't hold in HSE06.", "The remaining notes are on the crystal's structure and ground state.", "The ground state's moments on plutonium are the spins alone, without the orbital moments that spin–orbit coupling brings. The real moments on plutonium, and their order, may be quite different, or they may vanish.", "The magnetic order is undecided, since the lowest states are too close to rank with confidence.", "The gap depends on the order: in r²SCAN+U and on the same k-points, another state, with opposed spins and no net moment, has a gap that is 0.15 eV wider."]}, "run_times": {"this_property": ["HSE06 single point with band energies, 2 runs (12 atoms, 60 k-points, bands at 8 k-points, spin-polarised): 11 to 13 min each on 32 vCPUs (Intel Xeon).", "PBEsol+U single point, 3 runs (12 atoms, 18 k-points, spin-polarised): 41 s to 2.5 min each on 4 vCPUs (Intel Xeon), summing to 4.3 min.", "PBEsol+U search for the lowest filling of the orbitals (12 atoms, 18 k-points, spin-polarised, light settings): 4.3 min on 4 vCPUs (Intel Xeon).", "Together these used 13 vCPU-hours."]}}